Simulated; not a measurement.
{"formula": "Hf2Ni2SnGe", "space_group": "Pm", "property": "electric field gradients and quadrupole couplings", "method": {"name": "r²SCAN", "program": "our DFT code", "known_error": "In our tests on 74 crystals, 83 quadrupole couplings of various elements lay typically 10% from the measured ones, and within 25% four times in five, though small ones can be far off."}, "notes": ["The gradients are for atoms at rest. Vzz is the tensor's principal value of largest size. A coupling is the size of eQVzz/h, for the isotope's tabulated quadrupole moment Q (Stone, IAEA, INDC(NDS)-0833, 2021). A site's number counts its element's sites in the structure's order.", "Spin–orbit coupling is left out, which can move the gradients at and beside Hf and Sn. In our tests it moved some heavy elements' by next to nothing, and Bi's in Bi₂Se₃ by over half.", "The remaining notes are on the crystal's structure and ground state.", "In an intermetallic compound, boride, carbide or silicide of a transition metal, the gap in r²SCAN can be too wide as well as too narrow."], "caution": "Some of these results are doubtful; see the notes after them.", "structure": {"cell": {"a": 10.309, "b": 4.207, "c": 10.317, "beta": 109.49}, "sites": [["Hf", "1a", 0, 0, 0], ["Hf", "1a", 0.2421, 0, 0.7527], ["Hf", "1a", 0.494, 0, 0.4863], ["Hf", "1a", 0.7485, 0, 0.2466], ["Hf", "1b", 0.1211, 0.5, 0.3629], ["Hf", "1b", 0.3672, 0.5, 0.1234], ["Hf", "1b", 0.6274, 0.5, 0.8778], ["Hf", "1b", 0.8692, 0.5, 0.6207], ["Ni", "1a", 0.2424, 0, 0.9993], ["Ni", "1a", 0.4966, 0, 0.747], ["Ni", "1a", 0.7408, 0, 0.4903], ["Ni", "1a", 0.9975, 0, 0.2419], ["Ni", "1b", 0.1199, 0.5, 0.6268], ["Ni", "1b", 0.3695, 0.5, 0.3649], ["Ni", "1b", 0.6267, 0.5, 0.1282], ["Ni", "1b", 0.878, 0.5, 0.8774], ["Sn", "1a", 0.4964, 0, 0.9986], ["Sn", "1a", 0.746, 0, 0.7461], ["Sn", "1a", 0.9976, 0, 0.4959], ["Sn", "1b", 0.371, 0.5, 0.6218], ["Ge", "1a", 0.2453, 0, 0.2444], ["Ge", "1b", 0.1194, 0.5, 0.873], ["Ge", "1b", 0.6214, 0.5, 0.369], ["Ge", "1b", 0.8728, 0.5, 0.1216]], "relaxed_in": "r²SCAN", "starting_structure": "a calculated one from the Open Quantum Materials Database"}, "values": {"sites": {"Hf1": {"Vzz_1e21_V_per_m2": -1.24, "asymmetry": 0.45, "isotope": "177Hf", "quadrupole_coupling_size_MHz": 101, "highest_NQR_line_MHz": 21.2}, "Hf2": {"Vzz_1e21_V_per_m2": -1.87, "asymmetry": 0.62, "isotope": "177Hf", "quadrupole_coupling_size_MHz": 153, "highest_NQR_line_MHz": 31.4}, "Hf3": {"Vzz_1e21_V_per_m2": 2.27, "asymmetry": 0.08, "isotope": "177Hf", "quadrupole_coupling_size_MHz": 185, "highest_NQR_line_MHz": 39.7}, "Hf4": {"Vzz_1e21_V_per_m2": -3.47, "asymmetry": 0.25, "isotope": "177Hf", "quadrupole_coupling_size_MHz": 283, "highest_NQR_line_MHz": 60.3}, "Hf5": {"Vzz_1e21_V_per_m2": 3.48, "asymmetry": 0.2, "isotope": "177Hf", "quadrupole_coupling_size_MHz": 283, "highest_NQR_line_MHz": 60.5}, "Hf6": {"Vzz_1e21_V_per_m2": 2.24, "asymmetry": 0.18, "isotope": "177Hf", "quadrupole_coupling_size_MHz": 183, "highest_NQR_line_MHz": 39.0}, "Hf7": {"Vzz_1e21_V_per_m2": -1.39, "asymmetry": 0.72, "isotope": "177Hf", "quadrupole_coupling_size_MHz": 114, "highest_NQR_line_MHz": 23.0}, "Hf8": {"Vzz_1e21_V_per_m2": 3.44, "asymmetry": 0.15, "isotope": "177Hf", "quadrupole_coupling_size_MHz": 280, "highest_NQR_line_MHz": 59.9}, "Ni1": {"Vzz_1e21_V_per_m2": -0.24, "asymmetry": 0.38, "isotope": "61Ni", "quadrupole_coupling_size_MHz": 0.921, "highest_NQR_line_MHz": 0.472}, "Ni2": {"Vzz_1e21_V_per_m2": 0.8, "asymmetry": 0.63, "isotope": "61Ni", "quadrupole_coupling_size_MHz": 3.15, "highest_NQR_line_MHz": 1.68}, "Ni3": {"Vzz_1e21_V_per_m2": 0.33, "asymmetry": 0.79, "isotope": "61Ni", "quadrupole_coupling_size_MHz": 1.29, "highest_NQR_line_MHz": 0.708}, "Ni4": {"Vzz_1e21_V_per_m2": 0.166, "asymmetry": 0.09, "isotope": "61Ni", "quadrupole_coupling_size_MHz": 0.65, "highest_NQR_line_MHz": 0.325}, "Ni5": {"Vzz_1e21_V_per_m2": -0.48, "asymmetry": 0.76, "isotope": "61Ni", "quadrupole_coupling_size_MHz": 1.89, "highest_NQR_line_MHz": 1.03}, "Ni6": {"Vzz_1e21_V_per_m2": -0.53, "asymmetry": 0.68, "isotope": "61Ni", "quadrupole_coupling_size_MHz": 2.09, "highest_NQR_line_MHz": 1.12}, "Ni7": {"Vzz_1e21_V_per_m2": -0.87, "asymmetry": 0.45, "isotope": "61Ni", "quadrupole_coupling_size_MHz": 3.39, "highest_NQR_line_MHz": 1.75}, "Ni8": {"Vzz_1e21_V_per_m2": -0.65, "asymmetry": 0.11, "isotope": "61Ni", "quadrupole_coupling_size_MHz": 2.55, "highest_NQR_line_MHz": 1.28}, "Sn1": {"Vzz_1e21_V_per_m2": -0.64, "asymmetry": 0.53}, "Sn2": {"Vzz_1e21_V_per_m2": -2.17, "asymmetry": 1.0}, "Sn3": {"Vzz_1e21_V_per_m2": 1.93, "asymmetry": 0.29}, "Sn4": {"Vzz_1e21_V_per_m2": 1.71, "asymmetry": 0.89}, "Ge1": {"Vzz_1e21_V_per_m2": -0.66, "asymmetry": 0.71, "Vzz_axis": "at 17° to its shortest bond (to Ni)", "isotope": "73Ge", "quadrupole_coupling_size_MHz": 3.12, "highest_NQR_line_MHz": 0.498}, "Ge2": {"Vzz_1e21_V_per_m2": -1.66, "asymmetry": 0.31, "Vzz_axis": "at 15° to its shortest bond (to Ni)", "isotope": "73Ge", "quadrupole_coupling_size_MHz": 7.85, "highest_NQR_line_MHz": 1.3}, "Ge3": {"Vzz_1e21_V_per_m2": 1.44, "asymmetry": 0.77, "Vzz_axis": "at 86° to its shortest bond (to Ni)", "isotope": "73Ge", "quadrupole_coupling_size_MHz": 6.83, "highest_NQR_line_MHz": 1.08}, "Ge4": {"Vzz_1e21_V_per_m2": -1.27, "asymmetry": 0.31, "Vzz_axis": "at 46° to its shortest bond (to Ni)", "isotope": "73Ge", "quadrupole_coupling_size_MHz": 6.04, "highest_NQR_line_MHz": 0.999}}}, "ground_state": {"method": "r²SCAN", "program": "our DFT code", "energy_above_hull_meV_per_atom": 20, "magnetic_order": "none"}, "notes_on_the_results": {"notes": ["By Löwdin's projections, Ge2's p orbital along the axis of Vzz holds 1.11 electrons, and the two across it 1.09 each on average; Ge3's p orbital along the axis of Vzz holds 1.09 electrons, and the two across it 1.11 each on average; Ge4's p orbital along the axis of Vzz holds 1.11 electrons, and the two across it 1.10 each on average. These counts move charge from anions to cations, so they compare only between sites with like neighbours, and to about 0.03 electron. In our tests an imbalance of under 0.2 electron followed the gradient poorly.", "The gradient at Ni1, Ni2, Ni3, Ni4, Ni5, Ni6, Ni7 and Ni8 is less sure than the known error says. In our repeats of gradients over 0.3 × 10²¹ V/m² that passed our other checks, our DFT code's and VASP's sizes differed by over a quarter at 17 of 48 sites of Ni and 12 of 44 of Ir, against 4% of all others.", "Where the asymmetry is near 1, Vzz's sign and axis say little."]}, "run_times": {"this_property": ["Our DFT code, r²SCAN single point with electric field gradients (24 atoms, 100 k-points): 39 s on 16 vCPUs (AMD EPYC).", "Our DFT code, r²SCAN single point (24 atoms, 100 k-points): 54 s on 16 vCPUs (AMD EPYC).", "Together these used 25 vCPU-minutes."]}}